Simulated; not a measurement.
{"formula": "Ba2SrZn2P4", "space_group": "C2/m", "property": "band gap under pressure", "method": {"name": "r²SCAN+rVV10, from cells of slightly less and more volume with the shape and atoms relaxed, at 0 K", "program": "dft", "known_error": "In our tests of r²SCAN on nine mostly stiff crystals without moments, the gap's dE/d ln V was on average 1.0 eV from the measured one and its dE/dP 7 meV per GPa, though a soft crystal's error per GPa can be many times that."}, "caution": "The crystal's structure or ground state is in some doubt; see the notes after the results.", "structure": {"cell": {"a": 16.114, "b": 4.354, "c": 6.77, "beta": 112.12}, "sites": [["Ba", "4i", 0.1451, 0, 0.5799], ["Sr", "2a", 0, 0, 0], ["Zn", "4i", 0.3314, 0, 0.0373], ["P", "4i", 0.2023, 0, 0.1554], ["P", "4i", 0.4882, 0, 0.3244]], "relaxed_in": "r²SCAN+rVV10", "starting_structure": "a calculated one, made by putting other elements into a structure from the Materials Project or the Crystallography Open Database and relaxing it with the learned potential PET-OMat"}, "values": {"gap_slope_with_pressure_meV_per_GPa": null, "gap_slope_with_log_volume_eV": null, "least_direct_gap_slope_with_log_volume_eV": null, "hydrostatic_bulk_modulus_GPa": 55.5}, "ground_state": {"method": "r²SCAN+rVV10", "program": "dft", "energy_above_hull_meV_per_atom": 2, "band_gap_eV": 0.05, "magnetic_order": "none"}, "notes_on_the_results": {"notes": ["With 1% less and more volume (steps of 0.01 in ln V), and the shape and atoms relaxed, the pressure changes by +0.57 and −0.54 GPa, which is a bulk modulus of 55.5 GPa. Each 1% of volume changes a by 0.34%, b by 0.29% and c by 0.40%, and the angles too.", "The r²SCAN+rVV10 gap falls under 0.05 eV, which counts as none, when squeezed, so no slope is given. From the squeezed cell to the stretched one, the conduction bands begin 0.039, 0.053 and 0.067 eV above the top of the valence bands.", "The remaining notes are on the crystal's structure and ground state.", "In r²SCAN+rVV10, a gap as narrow as this crystal's is often half the real one, or less."]}, "run_times": {"this_property": ["r²SCAN+rVV10 relaxation in a fixed cell, 7 runs (9 atoms, 432 k-points): from 11 s (1 step) to 24 s (4 steps) on 16 vCPUs (AMD EPYC), summing to 2.2 min.", "r²SCAN+rVV10 single point with band energies, 3 runs (9 atoms, 243 k-points, bands at 284 k-points): 8 to 12 s each on 16 vCPUs (AMD EPYC), summing to 31 s.", "Together these used 44 vCPU-minutes."]}}